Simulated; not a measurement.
{"formula": "FeNiRuGe", "space_group": "F-43m", "property": "optical response and colour of a metal", "method": {"name": "r²SCAN", "program": "dft", "known_error": "In our tests on 21 metals, its reflectance near 633 nm missed the measured one by 4 percentage points in the median, but by 19 to 28 in copper, TiN and AuAl₂, and in an earlier test by 38 in VN."}, "notes": ["The spectrum is that of independent particles, without local fields or spin–orbit coupling. The free electrons' damping isn't calculated, but taken as 0.1 eV. The transitions between bands are smeared by 0.1 eV, and their lifetimes, which would smooth peaks and dips, are left out.", "A reflectance is a flat surface's at normal incidence, and the colour is that of its mirror reflection in daylight. They and ε are means over polarisations. The film is free-standing and has that mean ε, and the sunlight is AM1.5G. The sphere is far smaller than the wavelength, and a value for a range is a mean over photon energy. The dip is the lowest clear local minimum from 390 to 750 nm, and its place is only rough.", "These are the figures of the magnetic order that is given, and can change much with that order. The plasma energy and colour can be far off if the moments are false.", "The lowest plasmon is taken as the first energy at which ε₁ rises through zero with an ε₂ under 2, or under 5 if that zero is sharp. The strongest peak of energy loss can lie far higher. Over 8 eV ε₁ often grazes zero, so the plasmon can be many eV wide, and another zero could have counted. Its energy hasn't been tested against measurement.", "The remaining notes are on the crystal's structure and ground state.", "r²SCAN puts the magnetic metals Cr, Fe and Co too low in energy beside many of their compounds, so one that has been made can seem unstable, most of all where that element is among its competing phases.", "r²SCAN can give a metal moments that are too large, or that the real one lacks, and can choose the wrong order."], "values": {"unscreened_plasma_energy_of_free_electrons_eV": 5.02, "lowest_plasmon_eV": 19.79, "interband_onset_eV": null, "reflectance_percent": {"450 nm": 53, "550 nm": 58, "633 nm": 49, "650 nm": 49}, "permittivity_at_633_nm": {"ε1": 13, "ε2": 21}, "dip_in_reflectance": {"wavelength_nm": 490, "reflectance_percent": 49}, "interband_ε2": {"0.5 eV": 33, "0.75 eV": 16, "1 eV": 15, "1.25 eV": 13, "1.5 eV": 14, "2 eV": 22, "3 eV": 21, "5 eV": 8.7}, "colour_CIELAB": {"L*": 79, "a*": -4, "b*": 2, "C*": 4}, "sunlight_absorbed_by_an_opaque_piece_percent": 46, "daylight_through_a_10_nm_film_percent": 17, "absorption_of_a_small_sphere_in_water_um2_per_um3": {"400 to 700 nm": 11, "700 to 1350 nm": 6.5}, "mean_interband_ε2_from_800_to_2500_nm": 16}, "structure": {"cell": {"a": 5.861}, "sites": [["Fe", "4a", 0, 0, 0], ["Ni", "4c", 0.25, 0.25, 0.25], ["Ru", "4d", 0.75, 0.75, 0.75], ["Ge", "4b", 0.5, 0.5, 0.5]], "relaxed_in": "r²SCAN", "starting_structure": "a calculated one from the Open Quantum Materials Database"}, "ground_state": {"method": "r²SCAN", "program": "dft", "energy_above_hull_meV_per_atom": 102, "magnetic_order": "ferromagnetic"}, "notes_on_the_results": {"notes": ["The mean ε₁ first rises through zero at 1.21 eV, but with an ε₂ of 14 that is too damped to count as a plasmon. The lowest zero that is sharp, or has little loss, is the plasmon at 19.79 eV.", "Up to 8 eV, the mean ε₂ of the transitions between bands has local peaks of 29 at 2.2 eV and 8.5 at 6.8 eV. It is already over 1 at 0.3 eV, the lowest energy that is looked at, so no onset is given. A clear window, in which it stays under 1 just above the plasmon, is looked for only where the plasmon lies under 5 eV.", "Between 0.5 and 5 eV, a small sphere of it in water absorbs with its most prominent peak at 1.24 eV, where its cross-section for each volume is 8.5 μm² per μm³ and ε is 1.1 + 14i. By 5 eV that cross-section has risen further, to 54. The sphere's plasmon needs ε₁ near −3.5 and a small ε₂."]}, "run_times": {"this_property": ["r²SCAN single point with independent-particle optics (4 atoms, 16×16×16 k-mesh, 68 bands, k·p interpolation between the k-points, spin-polarised): 3.0 min on 4 vCPUs (Intel Xeon)."]}}